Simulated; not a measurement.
{"formula": "Li2O2", "space_group": "P6_3/mmc", "property": "point defect", "of": {"defect": "Li vacancy", "site": ["Li", "2c", "1/3", "2/3", 0.25]}, "method": {"name": "HSE06 supercell at one k-point, with the atoms held where r²SCAN left them after a search in PBEsol, and corrected for its size", "program": "VASP 6.6.1, with our DFT code for the band gap and the permittivities, and pydefect 0.10.1 for the correction", "known_error": "This sort of defect wasn't checked systematically, but donors' levels deeper than 0.1 eV were 0.3 eV from measured ones on average, and anion vacancies' 0.5 eV."}, "notes": ["The remaining notes are on the crystal's structure and ground state.", "The gap in r²SCAN is typically 20 to 30% too narrow, by our tests."], "caution": "Some of these results are doubtful; see the notes after them.", "structure": {"cell": {"a": 3.112, "c": 7.595}, "sites": [["Li", "2a", 0, 0, 0], ["Li", "2c", "1/3", "2/3", 0.25], ["O", "4f", "1/3", "2/3", 0.6494]], "relaxed_in": "r²SCAN", "starting_structure": "a calculated one from the Materials Project"}, "values": {"host_band_gap_eV": 4.44, "stable_charges": [0, -1], "transition_levels": [{"charges": "0/-1", "above_valence_band_eV": 0.83, "below_conduction_band_eV": 3.61}]}, "ground_state": {"method": "r²SCAN", "program": "our DFT code", "energy_above_hull_meV_per_atom": 0, "magnetic_order": "none"}, "notes_on_the_results": {"notes": ["Charges from +3 to −1 were calculated, in a supercell of 96 atoms whose images lie 9.8 Å apart. There, at one k-point, VASP relaxed 13 defect structures with PBEsol, and then, with r²SCAN, the best at each charge that the defect held. A relaxation stops, often at its first step in the second functional, once it is predicted to gain under 4 meV more in the first or 8 meV in the second, and that gain is counted. One that runs out of steps may have up to 50 meV left. The size correction (after Kumagai and Oba) uses a static permittivity of 7.2 to 11.5 by axis. Of two sites it is on the one that is lowest at a charge of +1, by 0.05 eV in PBEsol. Its other charges were started only there, and on another site its levels may differ.", "VASP then ran HSE06 on three of the defect's structures and on the perfect cell, with the atoms held. Those are the states that were stable in r²SCAN or might become so, and the hybrid hasn't tested any other charge. The valence-band top is the perfect cell's highest level, moved by r²SCAN's step from its k-point to the true top, and the gap of 4.4 eV is HSE06's by our DFT code.", "As the Fermi level rises through the gap, the defect's charge goes from 0 to −1. (0/−1) lies 0.83 eV above the valence-band top and 3.61 eV below the conduction-band bottom. No positive state was found to be stable in the gap (though the crossing (+1/0) lies only 0.02 eV inside the valence band).", "Counting from the valence-band top, the study from r²SCAN's energies, in the same gap, has (0/−1) at 1.28 eV. Not all of that study's levels are settled.", "At a charge of 0, with one unpaired electron and 49% of the atoms' spin on two O, its 6 nearest O (at first 1.95 Å away) move about 0.05 Å outwards. At a charge of −1, its 6 nearest O (at first 1.95 Å away) move about 0.05 Å outwards.", "At a charge of 0, HSE06 leaves a force of 0.9 eV/Å, net of any in the perfect cell, on an atom, so that state might gain up to some tenths of an eV by relaxing.", "HSE06 often makes so wide a gap too narrow, by a few tenths of an eV or, in the widest, by over 2 eV, so levels may lie further from one edge or both than is given, and one just inside the true gap may be missed."]}, "run_times": {"this_property": ["Our DFT code, r²SCAN single point (8 atoms, 192 k-points): 2 s on 4 vCPUs (AMD EPYC).", "Our DFT code, HSE06 single point with band energies (8 atoms, 192 k-points, bands at 1 k-point): 17 s on 16 vCPUs (AMD EPYC).", "Our DFT code, r²SCAN single point with band energies (8 atoms, 324 k-points, bands at 4 k-points): 4 s on 4 vCPUs (AMD EPYC).", "Our DFT code, r²SCAN DFPT Γ-point phonons, permittivity and Born charges with their ground state (8 atoms, 324 k-points, 400-point k-mesh for the field's response in a reduced basis): 61 s on 16 vCPUs (Intel Xeon).", "pydefect, finite-size charge corrections, 15 runs: 2 to 4 s each on 4 vCPUs, summing to 39 s.", "Its runs, timed or not, include those on the perfect crystal, and the semilocal search for the defect's structures."]}}